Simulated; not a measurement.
{"film": "amorphous In–Ga–Zn oxide (In:Ga:Zn = 3:2:1)", "defect": "an oxygen vacancy", "method": "Plane-wave PAW DFT in VASP 6.6.1, with the potentials In_d, Ga_d_GW, Zn, O and H, at 450 eV, in a periodic amorphous cell of about 72 metal atoms, made self-consistent at the one k-point (¼, ¼, ¼). Each run begins with a rough one in PBEsol, which in a charged cell gives a BRMIX warning, as it starts from neutral atoms. Every run is a single point at a structure that r²SCAN relaxed in our DFT code, in a cell that a learned potential had quenched. A defect's structure is a minimum from a search about one site. It needn't be the lowest there, nor its charge the stable one. The cell has one defect for about 100 O, and a uniform background cancels any charge. Its O are matched to the perfect film's by the least movement, which also names any vacant site, and a distance from the defect is from the nearest of that site and its H. r²SCAN and LAK are meta-GGAs, and HSE06 is a screened hybrid. A quadrupole coupling, as NMR sees it, is C_Q = eQV_zz/h, where V_zz is the largest principal value in size of the electric field gradient at the nucleus, with the atoms at rest and no spin. η is that tensor's asymmetry, from 0 to 1, and near 1 the sign of C_Q means little. Q is 2.85783 for ²H, −25.58 for ¹⁷O, 772 for ¹¹⁵In, 107 for ⁷¹Ga and 122 for ⁶⁷Zn, in mb (Pyykkö, Mol. Phys. 116, 1328, 2018), the last good to 8%. The cores are frozen, so their polarisation is left out. The atoms described are any H, any hydroxyl's O, the nearest metal to any H on metal and, where electrons are trapped, the nearby metal or pair of metals whose spheres gain most s electrons in r²SCAN. Beside an H, those must also match the metals that hold the electrons in our DFT code. If that leaves no O or no metal, the most changed one is added, which is that within 4 Å whose 1s level the defect moves most, up or down. In, Ga and Zn count as bonded to O within 2.65, 2.35 and 2.5 Å, and to H within 2.45, 2.2 and 2.25, and H to O within 1.3.", "film's_making": "The film is modelled by 8 cubic, periodic and stoichiometric cells of 174 atoms, with no surface and no hydrogen of their own. A learned potential cooled each from a melt, at 10 K/ps from 1,900 to 700 K, at no pressure. r²SCAN relaxed the cells to zero pressure, though a cube keeps a shear stress of about 1 GPa, and aged them: it put a vacancy (neutral, and +2) or a proton at each O, or a hydride beside each metal atom, relaxed, undid that and relaxed again, and kept any form that was over 0.04 eV lower with no O–O or metal–metal bond. A wider search can still find lower ones. A sputtered or ALD film isn't made so, and its structure may differ.", "known_errors": "Against PySCF's r²SCAN with all electrons in 11 small molecules, the gradients at In, Ga and Zn were on average 10 to 12% too small with the usual potentials, and 2 to 4% with semicore ones, which free the next s and p shells. With either they were about 4% too small at O, and 3% too large at H. In four cells of amorphous InGaZnO₄, semicore potentials raised In's by 10%, Ga's by 9% and Zn's by 4%. No value here is corrected for that. In five defects' cells with the usual potentials, a cutoff of 600 eV or four k-points moved an element's in r²SCAN by under 1% on average. No larger cell was tried, and no second code has repeated a film.", "lab_check": "Against seven measured couplings of Zn, Ga and O in crystalline oxides and hydroxides, r²SCAN's median miss was 20%, which misses our bar of 15%, LAK's 20% and HSE06's 18%. r²SCAN's were 20 to 26% too small at three Ga, 43% at the one Zn, and up to 17% too large at three O. With semicore potentials, which we tried afterwards, its median miss was 18%. We found none at In or H, or in a film.", "series": "Quadrupole couplings: oxygen vacancies in amorphous In–Ga–Zn oxide (In:Ga:Zn = 3:2:1)", "cell": {"name": "cell 4, site 167", "atoms_with_no_defect": "In36 Ga24 Zn12 O102", "side_Å": 13.03, "film's_density_g/cm³": 6.15}, "charge": "+2", "metals_about_the_vacant_site_in_the_perfect_film": "In2GaZn", "atoms_within_4_Å_of_the_defect_or_described_below,_by_their_numbers_in_this_cell,_xyz_in_Å": "the vacant site: 0.00 0.00 0.00; O 94: 0.83 1.95 -0.14; In 10: -2.22 -0.40 -0.82; In 21: 1.90 0.75 -1.52; Ga 43: 0.58 1.91 1.70; O 156: -1.28 -2.14 0.92; O 112: -1.50 1.06 -2.19; O 163: -0.05 0.56 2.80; Zn 60: -0.39 -1.49 2.50; Zn 63: 0.00 -2.96 -0.34; O 159: 1.06 -0.71 -2.70; O 105: -1.45 -2.04 -1.79; O 160: -3.08 0.40 0.93; O 165: -1.21 2.74 1.28; O 121: 1.89 -2.77 0.25; O 138: 3.50 0.47 -0.35; Zn 69: -0.10 0.83 -3.59; O 154: 2.43 1.60 2.31; In 17: -0.38 3.67 -0.59; O 129: 1.46 -1.76 3.05", "nuclei": [{"nucleus": "¹⁷O of atom 156", "is": "the most changed O within 4 Å", "neighbours_(and_how_many_O_each_metal_has)": "Ga at 1.90 Å (5 O), Zn at 1.93 Å (4 O), Zn at 1.97 Å (5 O), In at 2.64 Å (5 O)", "from_the_defect_Å": 2.66, "in_the_perfect_film": "Ga at 1.82 Å (5 O), Zn at 1.91 Å (4 O), Zn at 1.93 Å (5 O)", "moved_from_there_Å": 0.26, "in_the_perfect_film_in_r²SCAN": {"C_Q_MHz": -3.85, "η": 0.73}, "C_Q_MHz": {"r²SCAN": -2.84, "LAK": -2.79, "HSE06": -2.93}, "η": {"r²SCAN": 0.46, "LAK": 0.48, "HSE06": 0.45}}, {"nucleus": "¹¹⁵In of atom 10", "is": "the most changed metal within 4 Å", "neighbours": "O at 2.05, 2.11, 2.13, 2.13 and 2.64 Å; nearest metal In at 3.21 Å", "from_the_defect_Å": 2.4, "in_the_perfect_film": "O at 2.11, 2.13, 2.16, 2.16 and 2.21 Å; nearest metal Zn at 3.03 Å", "moved_from_there_Å": 0.27, "in_the_perfect_film_in_r²SCAN": {"C_Q_MHz": 122, "η": 0.91}, "C_Q_MHz": {"r²SCAN": -257, "LAK": -255, "HSE06": -272}, "η": {"r²SCAN": 0.41, "LAK": 0.4, "HSE06": 0.43}}], "other_atoms_within_4_Å": {"columns": "the atom (and its neighbours), its distance from the defect in Å, C_Q in MHz in the perfect film in r²SCAN, the same here in r²SCAN, LAK and HSE06, and η here in r²SCAN", "rows": ["O 94 (In2Ga, was In3Ga) 2.12 1.31 5.61 5.17 5.90 0.33", "In 21 (5 O) 2.55 151 -275 -272 -290 0.83", "Ga 43 (5 O) 2.62 -24.1 -14.5 -14.6 -15.0 0.44", "O 112 (InGaZn) 2.86 4.30 5.07 4.72 5.29 0.43", "O 163 (In2GaZn) 2.86 -2.78 -2.23 -2.09 -2.36 0.55", "Zn 60 (4 O) 2.94 32.1 27.4 28.0 27.9 0.62", "Zn 63 (5 O) 2.98 -27.3 30.2 30.8 30.5 0.42", "O 159 (In3Zn) 2.98 -2.60 -3.51 -3.28 -3.74 0.63", "O 105 (In3Zn) 3.08 2.84 -3.74 -3.47 -3.96 0.94", "O 160 (In3Zn) 3.24 3.29 -3.60 -3.39 -3.79 0.81", "O 165 (InGa2Zn) 3.26 -1.22 2.13 2.08 2.13 0.66", "O 121 (GaZn2) 3.37 5.30 5.13 4.70 5.33 0.50", "O 138 (In2Ga) 3.55 3.27 3.93 3.55 4.19 0.69", "Zn 69 (5 O) 3.68 8.6 8.2 8.4 8.3 0.88", "O 154 (In2Ga2) 3.71 2.52 1.98 1.88 2.10 1.00", "In 17 (5 O) 3.73 212 210 206 222 0.82", "O 129 (In2Zn2) 3.81 2.53 2.31 2.19 2.39 0.16"]}, "run_times": ["r²SCAN ground state, with core levels and field gradients, in VASP, 2 runs (173 to 174 atoms): 548 to 652 s each on 16 vCPUs (AMD EPYC, Intel Xeon).", "LAK ground state, with core levels and field gradients, in VASP (173 atoms): 1,005 s on 16 vCPUs (AMD EPYC).", "HSE06 ground state, with core levels and field gradients, in VASP (173 atoms): 3,390 s on 16 vCPUs (AMD EPYC)."]}